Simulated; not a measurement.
{"material": "amorphous Si₀.₇Al₀.₃O₁.₈₅ on 4H-SiC", "family": "amorphous insulators on GaN and silicon carbide", "design": {"channel": "4H-SiC", "host": "Si", "guest": "Al", "share": 0.3, "nitrogen": 0}, "what": "one periodic stack of amorphous Si₀.₇Al₀.₃O₁.₈₅ and 4H-SiC(0001), with two interfaces", "formula": "Al12C120H24O86Si148", "method": "Quenched from the melt with the learned potential PET-MAD, and partly relaxed in r²SCAN with the channel's inner planes held. The barriers use this stack's line-up, HSE06 edges for the channel, and dielectric-dependent PBE0 edges for the vibrating glass. The channel is two mirrored halves, whose backs are capped with hydrogen and face each other across a gap.", "check_against_measurements": {"summary": "Barriers for holes were compared with 18 photoemission values from three groups, mostly of simple oxides on GaN. A change of insulator within one group's values was 0.63 eV off, against 1.03 eV for predicting no change, but among the metal oxides alone it was hardly better than predicting no change. Barriers for electrons failed the same check (1.6 eV off, no better than no change), and oxynitrides, the interface's own dipole and the other properties are unchecked.", "properties": {"barrier for holes": {"bar": "missed, with an error in a change of 0.63 eV, where 0.5 was allowed and predicting no change gives 1.03", "least_change_taken_as_resolved": "0.65 eV"}}, "failed": {"barrier for electrons": "an error in a change of 1.63 eV, against a bar of 0.50 and 1.60 for predicting no change"}}, "known_limit": "Against 12 measured cases on GaN and SiC, ten of this method's conduction edges were within about 0.8 eV, as often high as low. MgO's was about 3 eV too low, and that of an oxide of Al and Ti 1.5 eV too high. So a change in the barrier for electrons between insulators was no better than predicting none.", "caveats": ["By our own rule, a cell is partly crystallised if its cations' strongest Bragg peak is over half a perfect crystal's. Glassy ones have 0.15 to 0.4 of it, and some lie between.", "The hybrid's gaps of these glasses can miss those of real films by about 2 eV either way. Silica's is 9.9 eV against a measured 8.9 (Afanas'ev and Stesmans, 2000), and MgO's barriers on GaN are 2.3 eV for holes and 0.1 for electrons, against a measured 1.2 and 2.8 (Supardan and colleagues, 2019)."], "against_photoemission": "This very pair wasn't compared. In the check's SiO₂ on 4H-SiC, the insulator's conduction edge over the channel's valence edge is 0.13 eV above one group's measured value, and the barrier for holes is 0.88 eV above one group's measured value. This design may miss by another amount.", "quench_ps": 13.8, "partly_crystallised": false, "strongest_bragg_peak_of_the_cations": 0.244, "barriers_ev": {"electrons": 2.167, "holes": 3.632}, "r2scan_gap_at_one_k_point_ev": 1.28, "largest_force_left_ev_angstrom": 0.037, "structure_from_learned_potential": {"lattice_angstrom": [[9.228, 5.328, 0.0], [-9.228, 5.328, 0.0], [0.0, 0.0, 47.343]], "sites_fractional": [["Si", 0.002, 0.5043, 0.5782], ["Si", 0.1682, 0.836, 0.5781], ["Si", 0.0007, 0.0018, 0.5812], ["Si", 0.1714, 0.3386, 0.5824], ["Si", 0.3301, 0.6695, 0.5799], ["Si", 0.3414, 0.1738, 0.5801], ["Si", 0.502, 0.5037, 0.577], ["Si", 0.669, 0.8361, 0.5775], ["Si", 0.5012, 0.9999, 0.5818], ["Si", 0.672, 0.3353, 0.5787], ["Si", 0.8327, 0.668, 0.5783], ["Si", 0.8329, 0.1627, 0.5809], ["C", 0.1679, 0.6694, 0.5642], ["C", 0.3368, 0.0042, 0.5668], ["C", 0.1699, 0.1704, 0.5681], ["C", 0.3326, 0.5026, 0.5666], ["C", 0.4995, 0.834, 0.5666], ["C", 0.5045, 0.3371, 0.5654], ["C", 0.6682, 0.6695, 0.5639], ["C", 0.8361, 0.0011, 0.5655], ["C", 0.6676, 0.1653, 0.5666], ["C", 0.8355, 0.503, 0.5652], ["C", 0.0006, 0.8362, 0.5664], ["C", 0.0016, 0.3337, 0.5678], ["Si", 0.167, 0.6671, 0.5252], ["Si", 0.3344, 0.0011, 0.5264], ["Si", 0.167, 0.1676, 0.5269], ["Si", 0.3323, 0.5002, 0.5261], ["Si", 0.4995, 0.8335, 0.5262], ["Si", 0.5006, 0.3336, 0.5256], ["Si", 0.667, 0.6672, 0.5249], ["Si", 0.834, 0.0003, 0.5259], ["Si", 0.6666, 0.1657, 0.5265], ["Si", 0.8337, 0.5006, 0.5255], ["Si", 0.9998, 0.834, 0.5261], ["Si", 0.0004, 0.3329, 0.5267], ["C", 0.1667, 0.5, 0.5125], ["C", 0.3333, 0.8333, 0.5125], ["C", 0.1667, 1.0, 0.5125], ["C", 0.3333, 0.3333, 0.5125], ["C", 0.5, 0.6667, 0.5125], ["C", 0.5, 0.1667, 0.5125], ["C", 0.6667, 0.5, 0.5125], ["C", 0.8333, 0.8333, 0.5125], ["C", 0.6667, 1.0, 0.5125], ["C", 0.8333, 0.3333, 0.5125], ["C", 0.0, 0.6667, 0.5125], ["C", 0.0, 0.1667, 0.5125], ["Si", 0.1667, 0.5, 0.4725], ["Si", 0.3333, 0.8333, 0.4725], ["Si", 0.1667, 1.0, 0.4725], ["Si", 0.3333, 0.3333, 0.4725], ["Si", 0.5, 0.6667, 0.4725], ["Si", 0.5, 0.1667, 0.4725], ["Si", 0.6667, 0.5, 0.4725], ["Si", 0.8333, 0.8333, 0.4725], ["Si", 0.6667, 1.0, 0.4725], ["Si", 0.8333, 0.3333, 0.4725], ["Si", 0.0, 0.6667, 0.4725], ["Si", 0.0, 0.1667, 0.4725], ["C", 0.1667, 0.6667, 0.4592], ["C", 0.3333, 0.0, 0.4592], ["C", 0.1667, 0.1667, 0.4592], ["C", 0.3333, 0.5, 0.4592], ["C", 0.5, 0.8333, 0.4592], ["C", 0.5, 0.3333, 0.4592], ["C", 0.6667, 0.6667, 0.4592], ["C", 0.8333, 0.0, 0.4592], ["C", 0.6667, 0.1667, 0.4592], ["C", 0.8333, 0.5, 0.4592], ["C", 0.0, 0.8333, 0.4592], ["C", 0.0, 0.3333, 0.4592], ["Si", 0.1667, 0.6667, 0.4193], ["Si", 0.3333, 0.0, 0.4193], ["Si", 0.1667, 0.1667, 0.4193], ["Si", 0.3333, 0.5, 0.4193], ["Si", 0.5, 0.8333, 0.4193], ["Si", 0.5, 0.3333, 0.4193], ["Si", 0.6667, 0.6667, 0.4193], ["Si", 0.8333, 0.0, 0.4193], ["Si", 0.6667, 0.1667, 0.4193], ["Si", 0.8333, 0.5, 0.4193], ["Si", 0.0, 0.8333, 0.4193], ["Si", 0.0, 0.3333, 0.4193], ["C", 1.0, 0.5, 0.4061], ["C", 0.1667, 0.8333, 0.4061], ["C", 0.0, 0.0, 0.4061], ["C", 0.1667, 0.3333, 0.4061], ["C", 0.3333, 0.6667, 0.4061], ["C", 0.3333, 0.1667, 0.4061], ["C", 0.5, 0.5, 0.4061], ["C", 0.6667, 0.8333, 0.4061], ["C", 0.5, 1.0, 0.4061], ["C", 0.6667, 0.3333, 0.4061], ["C", 0.8333, 0.6667, 0.4061], ["C", 0.8333, 0.1667, 0.4061], ["Si", 1.0, 0.5, 0.3661], ["Si", 0.1667, 0.8333, 0.3661], ["Si", 0.0, 0.0, 0.3661], ["Si", 0.1667, 0.3333, 0.3661], ["Si", 0.3333, 0.6667, 0.3661], ["Si", 0.3333, 0.1667, 0.3661], ["Si", 0.5, 0.5, 0.3661], ["Si", 0.6667, 0.8333, 0.3661], ["Si", 0.5, 1.0, 0.3661], ["Si", 0.6667, 0.3333, 0.3661], ["Si", 0.8333, 0.6667, 0.3661], ["Si", 0.8333, 0.1667, 0.3661], ["C", 0.1667, 0.6667, 0.3528], ["C", 0.3333, 0.0, 0.3528], ["C", 0.1667, 0.1667, 0.3528], ["C", 0.3333, 0.5, 0.3528], ["C", 0.5, 0.8333, 0.3528], ["C", 0.5, 0.3333, 0.3528], ["C", 0.6667, 0.6667, 0.3528], ["C", 0.8333, 0.0, 0.3528], ["C", 0.6667, 0.1667, 0.3528], ["C", 0.8333, 0.5, 0.3528], ["C", 0.0, 0.8333, 0.3528], ["C", 0.0, 0.3333, 0.3528], ["H", 0.1667, 0.6667, 0.3302], ["H", 0.3333, 0.0, 0.3302], ["H", 0.1667, 0.1667, 0.3302], ["H", 0.3333, 0.5, 0.3302], ["H", 0.5, 0.8333, 0.3302], ["H", 0.5, 0.3333, 0.3302], ["H", 0.6667, 0.6667, 0.3302], ["H", 0.8333, 0.0, 0.3302], ["H", 0.6667, 0.1667, 0.3302], ["H", 0.8333, 0.5, 0.3302], ["H", 0.0, 0.8333, 0.3302], ["H", 0.0, 0.3333, 0.3302], ["Si", 0.9934, 0.4991, 0.9991], ["Si", 0.1667, 0.8228, 0.9959], ["Si", 0.9996, 0.0058, 0.9996], ["Si", 0.1612, 0.3335, 0.0028], ["Si", 0.3317, 0.6677, 0.9996], ["Si", 0.3344, 0.1761, 0.999], ["Si", 0.5006, 0.5008, 0.0025], ["Si", 0.6639, 0.8327, 0.0028], ["Si", 0.5051, 0.0045, 0.9996], ["Si", 0.6702, 0.3401, 0.0005], ["Si", 0.8298, 0.6666, 0.0003], ["Si", 0.8306, 0.1682, 0.0016], ["C", 0.164, 0.6628, 0.013], ["C", 0.331, 0.0008, 0.0095], ["C", 0.1665, 0.1677, 0.0139], ["C", 0.3331, 0.5009, 0.0129], ["C", 0.4972, 0.8339, 0.0137], ["C", 0.5008, 0.3351, 0.0138], ["C", 0.6655, 0.6662, 0.0149], ["C", 0.8318, 0.0008, 0.0139], ["C", 0.6673, 0.1714, 0.0138], ["C", 0.8339, 0.5051, 0.0141], ["C", 0.0018, 0.8351, 0.0098], ["C", 0.9955, 0.3352, 0.0144], ["Si", 0.166, 0.6662, 0.0528], ["Si", 0.3321, 0.9997, 0.0518], ["Si", 0.1667, 0.1662, 0.0535], ["Si", 0.3334, 0.5006, 0.0535], ["Si", 0.499, 0.8335, 0.0534], ["Si", 0.5001, 0.3334, 0.0536], ["Si", 0.6666, 0.666, 0.0542], ["Si", 0.8334, 0.0004, 0.0536], ["Si", 0.667, 0.1676, 0.0534], ["Si", 0.8338, 0.5011, 0.0535], ["Si", 0.0011, 0.8337, 0.0521], ["Si", 0.9988, 0.334, 0.0538], ["C", 0.1667, 0.5, 0.0664], ["C", 0.3333, 0.8333, 0.0664], ["C", 0.1667, 1.0, 0.0664], ["C", 0.3333, 0.3333, 0.0664], ["C", 0.5, 0.6667, 0.0664], ["C", 0.5, 0.1667, 0.0664], ["C", 0.6667, 0.5, 0.0664], ["C", 0.8333, 0.8333, 0.0664], ["C", 0.6667, 1.0, 0.0664], ["C", 0.8333, 0.3333, 0.0664], ["C", 0.0, 0.6667, 0.0664], ["C", 0.0, 0.1667, 0.0664], ["Si", 0.1667, 0.5, 0.1064], ["Si", 0.3333, 0.8333, 0.1064], ["Si", 0.1667, 1.0, 0.1064], ["Si", 0.3333, 0.3333, 0.1064], ["Si", 0.5, 0.6667, 0.1064], ["Si", 0.5, 0.1667, 0.1064], ["Si", 0.6667, 0.5, 0.1064], ["Si", 0.8333, 0.8333, 0.1064], ["Si", 0.6667, 1.0, 0.1064], ["Si", 0.8333, 0.3333, 0.1064], ["Si", 0.0, 0.6667, 0.1064], ["Si", 0.0, 0.1667, 0.1064], ["C", 0.1667, 0.6667, 0.1197], ["C", 0.3333, 0.0, 0.1197], ["C", 0.1667, 0.1667, 0.1197], ["C", 0.3333, 0.5, 0.1197], ["C", 0.5, 0.8333, 0.1197], ["C", 0.5, 0.3333, 0.1197], ["C", 0.6667, 0.6667, 0.1197], ["C", 0.8333, 0.0, 0.1197], ["C", 0.6667, 0.1667, 0.1197], ["C", 0.8333, 0.5, 0.1197], ["C", 0.0, 0.8333, 0.1197], ["C", 0.0, 0.3333, 0.1197], ["Si", 0.1667, 0.6667, 0.1596], ["Si", 0.3333, 0.0, 0.1596], ["Si", 0.1667, 0.1667, 0.1596], ["Si", 0.3333, 0.5, 0.1596], ["Si", 0.5, 0.8333, 0.1596], ["Si", 0.5, 0.3333, 0.1596], ["Si", 0.6667, 0.6667, 0.1596], ["Si", 0.8333, 0.0, 0.1596], ["Si", 0.6667, 0.1667, 0.1596], ["Si", 0.8333, 0.5, 0.1596], ["Si", 0.0, 0.8333, 0.1596], ["Si", 0.0, 0.3333, 0.1596], ["C", 1.0, 0.5, 0.1727], ["C", 0.1667, 0.8333, 0.1727], ["C", 0.0, 0.0, 0.1727], ["C", 0.1667, 0.3333, 0.1727], ["C", 0.3333, 0.6667, 0.1727], ["C", 0.3333, 0.1667, 0.1727], ["C", 0.5, 0.5, 0.1727], ["C", 0.6667, 0.8333, 0.1727], ["C", 0.5, 1.0, 0.1727], ["C", 0.6667, 0.3333, 0.1727], ["C", 0.8333, 0.6667, 0.1727], ["C", 0.8333, 0.1667, 0.1727], ["Si", 1.0, 0.5, 0.2127], ["Si", 0.1667, 0.8333, 0.2127], ["Si", 0.0, 0.0, 0.2127], ["Si", 0.1667, 0.3333, 0.2127], ["Si", 0.3333, 0.6667, 0.2127], ["Si", 0.3333, 0.1667, 0.2127], ["Si", 0.5, 0.5, 0.2127], ["Si", 0.6667, 0.8333, 0.2127], ["Si", 0.5, 1.0, 0.2127], ["Si", 0.6667, 0.3333, 0.2127], ["Si", 0.8333, 0.6667, 0.2127], ["Si", 0.8333, 0.1667, 0.2127], ["C", 0.1667, 0.6667, 0.2261], ["C", 0.3333, 0.0, 0.2261], ["C", 0.1667, 0.1667, 0.2261], ["C", 0.3333, 0.5, 0.2261], ["C", 0.5, 0.8333, 0.2261], ["C", 0.5, 0.3333, 0.2261], ["C", 0.6667, 0.6667, 0.2261], ["C", 0.8333, 0.0, 0.2261], ["C", 0.6667, 0.1667, 0.2261], ["C", 0.8333, 0.5, 0.2261], ["C", 0.0, 0.8333, 0.2261], ["C", 0.0, 0.3333, 0.2261], ["H", 0.1667, 0.6667, 0.2487], ["H", 0.3333, 0.0, 0.2487], ["H", 0.1667, 0.1667, 0.2487], ["H", 0.3333, 0.5, 0.2487], ["H", 0.5, 0.8333, 0.2487], ["H", 0.5, 0.3333, 0.2487], ["H", 0.6667, 0.6667, 0.2487], ["H", 0.8333, 0.0, 0.2487], ["H", 0.6667, 0.1667, 0.2487], ["H", 0.8333, 0.5, 0.2487], ["H", 0.0, 0.8333, 0.2487], ["H", 0.0, 0.3333, 0.2487], ["O", 0.6733, 0.8469, 0.8146], ["O", 0.8394, 0.1682, 0.708], ["Si", 0.8885, 0.6399, 0.8795], ["O", 0.6741, 0.8219, 0.6126], ["Si", 0.4269, 0.1706, 0.8554], ["O", 0.6813, 0.3601, 0.967], ["O", 0.0102, 0.9703, 0.7802], ["Al", 0.3608, 0.4746, 0.7055], ["O", 0.0168, 0.8031, 0.8841], ["O", 0.6796, 0.1555, 0.6598], ["O", 0.2514, 0.4561, 0.676], ["O", 0.1253, 0.6769, 0.6586], ["O", 0.6871, 0.9743, 0.921], ["Si", 0.0453, 0.96, 0.8962], ["O", 0.3191, 0.2812, 0.786], ["Al", 0.3931, 0.5901, 0.8049], ["O", 0.5375, 0.5148, 0.7013], ["O", 0.0246, 0.2387, 0.9214], ["O", 0.0533, 0.22, 0.7699], ["Al", 0.6466, 0.7372, 0.8441], ["O", 0.994, 0.0028, 0.6156], ["Al", 0.8246, 0.4494, 0.9411], ["O", 0.8568, 0.488, 0.755], ["O", 0.3375, 0.2558, 0.8571], ["O", 0.186, 0.0136, 0.9157], ["O", 0.6463, 0.8866, 0.7163], ["O", 0.7365, 0.2774, 0.9214], ["Si", 0.0741, 0.8619, 0.7828], ["O", 0.567, 0.3673, 0.6585], ["O", 0.6875, 0.3405, 0.6123], ["O", 0.661, 0.8075, 0.9688], ["O", 0.3476, 0.2274, 0.9653], ["O", 0.5163, 0.5134, 0.9648], ["O", 0.1911, 0.356, 0.6174], ["Si", 0.6081, 0.1578, 0.8071], ["O", 0.3231, 0.3574, 0.7341], ["O", 0.6876, 0.2895, 0.7864], ["O", 0.4848, 0.1669, 0.8241], ["O", 0.5353, 0.3625, 0.922], ["O", 0.4268, 0.7049, 0.7764], ["Si", 0.1857, 0.3324, 0.6518], ["O", 0.2706, 0.2452, 0.6601], ["Al", 0.8971, 0.0536, 0.6378], ["Si", 0.23, 0.6891, 0.9408], ["O", 0.3115, 0.3957, 0.9253], ["O", 0.3278, 0.6646, 0.9651], ["O", 0.1362, 0.3207, 0.969], ["Al", 0.3963, 0.003, 0.7618], ["O", 0.1656, 0.8205, 0.6124], ["Si", 0.5875, 0.2602, 0.9064], ["O", 0.4546, 0.8708, 0.678], ["Si", 0.1755, 0.2915, 0.7945], ["O", 0.7184, 0.1131, 0.8217], ["Si", 0.7252, 0.8664, 0.9052], ["Si", 0.012, 0.6161, 0.7438], ["O", 0.3006, 0.8051, 0.9164], ["Al", 0.6359, 0.0844, 0.9363], ["Si", 0.416, 0.3599, 0.9428], ["Si", 0.7193, 0.4443, 0.7749], ["O", 0.3426, 0.0126, 0.8688], ["O", 0.8055, 0.587, 0.6809], ["Al", 0.8612, 0.2369, 0.6744], ["O", 0.8444, 0.1695, 0.9661], ["Al", 0.7106, 0.3262, 0.6471], ["O", 0.3785, 0.6527, 0.72], ["Si", 0.4814, 0.8305, 0.7081], ["O", 0.1654, 0.7782, 0.9623], ["Si", 0.6858, 0.9819, 0.7988], ["Si", 0.1555, 0.6745, 0.626], ["Si", 0.325, 0.6941, 0.7507], ["Si", 0.4061, 0.3062, 0.7557], ["Si", 0.9461, 0.0523, 0.7612], ["O", 0.1573, 0.6199, 0.7581], ["O", 0.8055, 0.665, 0.6129], ["O", 0.0103, 0.2283, 0.6577], ["O", 0.3974, 0.8671, 0.7371], ["O", 0.831, 0.139, 0.6147], ["O", 0.7873, 0.0201, 0.772], ["O", 0.0094, 0.776, 0.813], ["O", 0.175, 0.3606, 0.8772], ["O", 0.637, 0.6588, 0.6563], ["O", 0.5349, 0.0131, 0.9666], ["Al", 0.3114, 0.9627, 0.9042], ["O", 0.8781, 0.4038, 0.6657], ["O", 0.6494, 0.6989, 0.9202], ["O", 0.9714, 0.4941, 0.9648], ["O", 0.2456, 0.9276, 0.7831], ["O", 0.7611, 0.5437, 0.8036], ["O", 0.6718, 0.8381, 0.8738], ["O", 0.4882, 0.0937, 0.9175], ["O", 0.5757, 0.4365, 0.7621], ["O", 0.8239, 0.9746, 0.6716], ["O", 0.4823, 0.5934, 0.8343], ["O", 0.8958, 0.9234, 0.9119], ["Si", 0.1694, 0.3909, 0.9107], ["O", 0.4977, 0.9874, 0.6157], ["Si", 0.174, 0.231, 0.8575], ["O", 0.7825, 0.6763, 0.8526], ["Si", 0.9976, 0.1841, 0.9534], ["O", 0.9227, 0.9989, 0.7285], ["O", 0.84, 0.5527, 0.9089], ["O", 0.5796, 0.2739, 0.8732], ["O", 0.3696, 0.1988, 0.6141], ["O", 0.4194, 0.1635, 0.749], ["Si", 0.6405, 0.5358, 0.6758], ["Al", 0.9679, 0.5846, 0.6782], ["Al", 0.5023, 0.0079, 0.6523], ["O", 0.3009, 0.6701, 0.6145], ["O", 0.0363, 0.6091, 0.7116], ["O", 0.9247, 0.5655, 0.8526], ["O", 0.1166, 0.2188, 0.8257], ["O", 0.0163, 0.5283, 0.6125], ["O", 0.4003, 0.0877, 0.6616], ["O", 0.0112, 0.758, 0.7556], ["Si", 0.8746, 0.6392, 0.8273], ["O", 0.538, 0.0077, 0.7864], ["O", 0.2208, 0.4574, 0.7991], ["Si", 0.8117, 0.0053, 0.7049], ["O", 0.1605, 0.5311, 0.9225], ["Si", 0.3954, 0.2193, 0.6477], ["Si", 0.6652, 0.6766, 0.9526], ["Si", 0.6608, 0.6697, 0.6232], ["O", 0.0677, 0.0756, 0.8719], ["O", 0.5168, 0.5258, 0.6114], ["O", 0.9981, 0.0398, 0.9655], ["O", 0.7995, 0.6585, 0.9652]]}, "structure_after_r2scan": {"lattice_angstrom": [[9.228, 5.328, 0.0], [-9.228, 5.328, 0.0], [0.0, 0.0, 47.343]], "sites_fractional": [["Si", 0.001, 0.5021, 0.5778], ["Si", 0.1671, 0.8336, 0.5779], ["Si", 0.0004, 0.9997, 0.5804], ["Si", 0.1704, 0.3357, 0.5818], ["Si", 0.3291, 0.6671, 0.5796], ["Si", 0.3405, 0.1711, 0.5795], ["Si", 0.5013, 0.5018, 0.5768], ["Si", 0.6687, 0.834, 0.5774], ["Si", 0.5004, 0.9976, 0.5812], ["Si", 0.6714, 0.3331, 0.5783], ["Si", 0.8323, 0.6658, 0.5778], ["Si", 0.8322, 0.1609, 0.5803], ["C", 0.1672, 0.6676, 0.564], ["C", 0.3356, 0.0018, 0.5666], ["C", 0.1696, 0.1685, 0.5677], ["C", 0.332, 0.5005, 0.5665], ["C", 0.4994, 0.8319, 0.5666], ["C", 0.5039, 0.3354, 0.5653], ["C", 0.6676, 0.6677, 0.5638], ["C", 0.8352, 0.9992, 0.5652], ["C", 0.6668, 0.1634, 0.5663], ["C", 0.8348, 0.5009, 0.565], ["C", 0.0002, 0.8341, 0.5661], ["C", 0.001, 0.332, 0.5676], ["Si", 0.1669, 0.6668, 0.5252], ["Si", 0.3341, 0.0006, 0.5263], ["Si", 0.167, 0.1671, 0.5268], ["Si", 0.3322, 0.4999, 0.5261], ["Si", 0.4995, 0.833, 0.5262], ["Si", 0.5007, 0.3334, 0.5257], ["Si", 0.667, 0.667, 0.5249], ["Si", 0.8337, 0.9998, 0.5258], ["Si", 0.6664, 0.1653, 0.5263], ["Si", 0.8336, 0.5003, 0.5255], ["Si", 0.9998, 0.8336, 0.526], ["Si", 0.0003, 0.3326, 0.5267], ["C", 0.1667, 0.5, 0.5125], ["C", 0.3333, 0.8333, 0.5125], ["C", 0.1667, 1.0, 0.5125], ["C", 0.3333, 0.3333, 0.5125], ["C", 0.5, 0.6667, 0.5125], ["C", 0.5, 0.1667, 0.5125], ["C", 0.6667, 0.5, 0.5125], ["C", 0.8333, 0.8333, 0.5125], ["C", 0.6667, 1.0, 0.5125], ["C", 0.8333, 0.3333, 0.5125], ["C", 0.0, 0.6667, 0.5125], ["C", 0.0, 0.1667, 0.5125], ["Si", 0.1667, 0.5, 0.4725], ["Si", 0.3333, 0.8333, 0.4725], ["Si", 0.1667, 1.0, 0.4725], ["Si", 0.3333, 0.3333, 0.4725], ["Si", 0.5, 0.6667, 0.4725], ["Si", 0.5, 0.1667, 0.4725], ["Si", 0.6667, 0.5, 0.4725], ["Si", 0.8333, 0.8333, 0.4725], ["Si", 0.6667, 1.0, 0.4725], ["Si", 0.8333, 0.3333, 0.4725], ["Si", 0.0, 0.6667, 0.4725], ["Si", 0.0, 0.1667, 0.4725], ["C", 0.1667, 0.6667, 0.4592], ["C", 0.3333, 0.0, 0.4592], ["C", 0.1667, 0.1667, 0.4592], ["C", 0.3333, 0.5, 0.4592], ["C", 0.5, 0.8333, 0.4592], ["C", 0.5, 0.3333, 0.4592], ["C", 0.6667, 0.6667, 0.4592], ["C", 0.8333, 0.0, 0.4592], ["C", 0.6667, 0.1667, 0.4592], ["C", 0.8333, 0.5, 0.4592], ["C", 0.0, 0.8333, 0.4592], ["C", 0.0, 0.3333, 0.4592], ["Si", 0.1667, 0.6667, 0.4193], ["Si", 0.3333, 0.0, 0.4193], ["Si", 0.1667, 0.1667, 0.4193], ["Si", 0.3333, 0.5, 0.4193], ["Si", 0.5, 0.8333, 0.4193], ["Si", 0.5, 0.3333, 0.4193], ["Si", 0.6667, 0.6667, 0.4193], ["Si", 0.8333, 0.0, 0.4193], ["Si", 0.6667, 0.1667, 0.4193], ["Si", 0.8333, 0.5, 0.4193], ["Si", 0.0, 0.8333, 0.4193], ["Si", 0.0, 0.3333, 0.4193], ["C", 1.0, 0.5, 0.4061], ["C", 0.1667, 0.8333, 0.4061], ["C", 0.0, 0.0, 0.4061], ["C", 0.1667, 0.3333, 0.4061], ["C", 0.3333, 0.6667, 0.4061], ["C", 0.3333, 0.1667, 0.4061], ["C", 0.5, 0.5, 0.4061], ["C", 0.6667, 0.8333, 0.4061], ["C", 0.5, 1.0, 0.4061], ["C", 0.6667, 0.3333, 0.4061], ["C", 0.8333, 0.6667, 0.4061], ["C", 0.8333, 0.1667, 0.4061], ["Si", 1.0, 0.5, 0.3661], ["Si", 0.1667, 0.8333, 0.3661], ["Si", 0.0, 0.0, 0.3661], ["Si", 0.1667, 0.3333, 0.3661], ["Si", 0.3333, 0.6667, 0.3661], ["Si", 0.3333, 0.1667, 0.3661], ["Si", 0.5, 0.5, 0.3661], ["Si", 0.6667, 0.8333, 0.3661], ["Si", 0.5, 1.0, 0.3661], ["Si", 0.6667, 0.3333, 0.3661], ["Si", 0.8333, 0.6667, 0.3661], ["Si", 0.8333, 0.1667, 0.3661], ["C", 0.1667, 0.6667, 0.3528], ["C", 0.3333, 0.0, 0.3528], ["C", 0.1667, 0.1667, 0.3528], ["C", 0.3333, 0.5, 0.3528], ["C", 0.5, 0.8333, 0.3528], ["C", 0.5, 0.3333, 0.3528], ["C", 0.6667, 0.6667, 0.3528], ["C", 0.8333, 0.0, 0.3528], ["C", 0.6667, 0.1667, 0.3528], ["C", 0.8333, 0.5, 0.3528], ["C", 0.0, 0.8333, 0.3528], ["C", 0.0, 0.3333, 0.3528], ["H", 0.1667, 0.6667, 0.3302], ["H", 0.3333, 0.0, 0.3302], ["H", 0.1667, 0.1667, 0.3302], ["H", 0.3333, 0.5, 0.3302], ["H", 0.5, 0.8333, 0.3302], ["H", 0.5, 0.3333, 0.3302], ["H", 0.6667, 0.6667, 0.3302], ["H", 0.8333, 0.0, 0.3302], ["H", 0.6667, 0.1667, 0.3302], ["H", 0.8333, 0.5, 0.3302], ["H", 0.0, 0.8333, 0.3302], ["H", 0.0, 0.3333, 0.3302], ["Si", 0.9934, 0.4971, 0.9988], ["Si", 0.1663, 0.8206, 0.9955], ["Si", 0.9992, 0.0033, 0.9992], ["Si", 0.1607, 0.3312, 0.0023], ["Si", 0.3307, 0.665, 0.9995], ["Si", 0.334, 0.1733, 0.9988], ["Si", 0.4995, 0.4983, 0.0024], ["Si", 0.6629, 0.8305, 0.0023], ["Si", 0.5046, 0.0017, 0.9991], ["Si", 0.6697, 0.3377, 0.0001], ["Si", 0.8295, 0.665, 1.0], ["Si", 0.8301, 0.1654, 0.0011], ["C", 0.1637, 0.6611, 0.0128], ["C", 0.3311, 0.999, 0.0092], ["C", 0.1663, 0.1659, 0.0137], ["C", 0.3323, 0.4987, 0.0127], ["C", 0.4965, 0.8316, 0.0134], ["C", 0.5006, 0.3332, 0.0135], ["C", 0.6648, 0.6644, 0.0146], ["C", 0.831, 0.9983, 0.0136], ["C", 0.6668, 0.1691, 0.0134], ["C", 0.8335, 0.5032, 0.0137], ["C", 0.0016, 0.8333, 0.0096], ["C", 0.9952, 0.3331, 0.014], ["Si", 0.1658, 0.6656, 0.0527], ["Si", 0.3322, 0.9993, 0.0517], ["Si", 0.1666, 0.1659, 0.0533], ["Si", 0.3331, 0.5, 0.0533], ["Si", 0.4989, 0.833, 0.0532], ["Si", 0.5002, 0.3331, 0.0534], ["Si", 0.6663, 0.6656, 0.054], ["Si", 0.833, 0.9999, 0.0534], ["Si", 0.667, 0.1673, 0.0532], ["Si", 0.8338, 0.5008, 0.0533], ["Si", 0.0011, 0.8333, 0.052], ["Si", 0.9986, 0.3337, 0.0535], ["C", 0.1667, 0.5, 0.0664], ["C", 0.3333, 0.8333, 0.0664], ["C", 0.1667, 1.0, 0.0664], ["C", 0.3333, 0.3333, 0.0664], ["C", 0.5, 0.6667, 0.0664], ["C", 0.5, 0.1667, 0.0664], ["C", 0.6667, 0.5, 0.0664], ["C", 0.8333, 0.8333, 0.0664], ["C", 0.6667, 1.0, 0.0664], ["C", 0.8333, 0.3333, 0.0664], ["C", 0.0, 0.6667, 0.0664], ["C", 0.0, 0.1667, 0.0664], ["Si", 0.1667, 0.5, 0.1064], ["Si", 0.3333, 0.8333, 0.1064], ["Si", 0.1667, 1.0, 0.1064], ["Si", 0.3333, 0.3333, 0.1064], ["Si", 0.5, 0.6667, 0.1064], ["Si", 0.5, 0.1667, 0.1064], ["Si", 0.6667, 0.5, 0.1064], ["Si", 0.8333, 0.8333, 0.1064], ["Si", 0.6667, 1.0, 0.1064], ["Si", 0.8333, 0.3333, 0.1064], ["Si", 0.0, 0.6667, 0.1064], ["Si", 0.0, 0.1667, 0.1064], ["C", 0.1667, 0.6667, 0.1197], ["C", 0.3333, 0.0, 0.1197], ["C", 0.1667, 0.1667, 0.1197], ["C", 0.3333, 0.5, 0.1197], ["C", 0.5, 0.8333, 0.1197], ["C", 0.5, 0.3333, 0.1197], ["C", 0.6667, 0.6667, 0.1197], ["C", 0.8333, 0.0, 0.1197], ["C", 0.6667, 0.1667, 0.1197], ["C", 0.8333, 0.5, 0.1197], ["C", 0.0, 0.8333, 0.1197], ["C", 0.0, 0.3333, 0.1197], ["Si", 0.1667, 0.6667, 0.1596], ["Si", 0.3333, 0.0, 0.1596], ["Si", 0.1667, 0.1667, 0.1596], ["Si", 0.3333, 0.5, 0.1596], ["Si", 0.5, 0.8333, 0.1596], ["Si", 0.5, 0.3333, 0.1596], ["Si", 0.6667, 0.6667, 0.1596], ["Si", 0.8333, 0.0, 0.1596], ["Si", 0.6667, 0.1667, 0.1596], ["Si", 0.8333, 0.5, 0.1596], ["Si", 0.0, 0.8333, 0.1596], ["Si", 0.0, 0.3333, 0.1596], ["C", 1.0, 0.5, 0.1727], ["C", 0.1667, 0.8333, 0.1727], ["C", 0.0, 0.0, 0.1727], ["C", 0.1667, 0.3333, 0.1727], ["C", 0.3333, 0.6667, 0.1727], ["C", 0.3333, 0.1667, 0.1727], ["C", 0.5, 0.5, 0.1727], ["C", 0.6667, 0.8333, 0.1727], ["C", 0.5, 1.0, 0.1727], ["C", 0.6667, 0.3333, 0.1727], ["C", 0.8333, 0.6667, 0.1727], ["C", 0.8333, 0.1667, 0.1727], ["Si", 1.0, 0.5, 0.2127], ["Si", 0.1667, 0.8333, 0.2127], ["Si", 0.0, 0.0, 0.2127], ["Si", 0.1667, 0.3333, 0.2127], ["Si", 0.3333, 0.6667, 0.2127], ["Si", 0.3333, 0.1667, 0.2127], ["Si", 0.5, 0.5, 0.2127], ["Si", 0.6667, 0.8333, 0.2127], ["Si", 0.5, 1.0, 0.2127], ["Si", 0.6667, 0.3333, 0.2127], ["Si", 0.8333, 0.6667, 0.2127], ["Si", 0.8333, 0.1667, 0.2127], ["C", 0.1667, 0.6667, 0.2261], ["C", 0.3333, 0.0, 0.2261], ["C", 0.1667, 0.1667, 0.2261], ["C", 0.3333, 0.5, 0.2261], ["C", 0.5, 0.8333, 0.2261], ["C", 0.5, 0.3333, 0.2261], ["C", 0.6667, 0.6667, 0.2261], ["C", 0.8333, 0.0, 0.2261], ["C", 0.6667, 0.1667, 0.2261], ["C", 0.8333, 0.5, 0.2261], ["C", 0.0, 0.8333, 0.2261], ["C", 0.0, 0.3333, 0.2261], ["H", 0.1667, 0.6667, 0.2487], ["H", 0.3333, 0.0, 0.2487], ["H", 0.1667, 0.1667, 0.2487], ["H", 0.3333, 0.5, 0.2487], ["H", 0.5, 0.8333, 0.2487], ["H", 0.5, 0.3333, 0.2487], ["H", 0.6667, 0.6667, 0.2487], ["H", 0.8333, 0.0, 0.2487], ["H", 0.6667, 0.1667, 0.2487], ["H", 0.8333, 0.5, 0.2487], ["H", 0.0, 0.8333, 0.2487], ["H", 0.0, 0.3333, 0.2487], ["O", 0.6678, 0.8216, 0.8137], ["O", 0.8333, 0.1526, 0.7073], ["Si", 0.8871, 0.6271, 0.8789], ["O", 0.6767, 0.8192, 0.6128], ["Si", 0.4268, 0.157, 0.8555], ["O", 0.6816, 0.3572, 0.9664], ["O", 0.0005, 0.9424, 0.7784], ["Al", 0.3565, 0.4555, 0.7047], ["O", 0.0116, 0.7919, 0.8831], ["O", 0.6753, 0.1435, 0.6595], ["O", 0.2485, 0.4439, 0.6756], ["O", 0.1223, 0.6702, 0.6586], ["O", 0.6815, 0.9649, 0.9189], ["Si", 0.0421, 0.9481, 0.896], ["O", 0.3113, 0.2496, 0.7847], ["Al", 0.3925, 0.5719, 0.8039], ["O", 0.5342, 0.5008, 0.7006], ["O", 0.024, 0.2297, 0.9208], ["O", 0.047, 0.1952, 0.7696], ["Al", 0.6413, 0.7151, 0.8438], ["O", 0.9937, 0.9995, 0.6147], ["Al", 0.8241, 0.441, 0.9409], ["O", 0.856, 0.4672, 0.7562], ["O", 0.3376, 0.2425, 0.8562], ["O", 0.1823, 0.0007, 0.9156], ["O", 0.6418, 0.8693, 0.715], ["O", 0.7357, 0.2684, 0.9212], ["Si", 0.0675, 0.8368, 0.7809], ["O", 0.5646, 0.357, 0.6577], ["O", 0.6881, 0.3361, 0.6119], ["O", 0.658, 0.8037, 0.9682], ["O", 0.3471, 0.2218, 0.9648], ["O", 0.5153, 0.5089, 0.9642], ["O", 0.1885, 0.349, 0.617], ["Si", 0.603, 0.1329, 0.8069], ["O", 0.3218, 0.3369, 0.7333], ["O", 0.6788, 0.2579, 0.7846], ["O", 0.4852, 0.1487, 0.8244], ["O", 0.5333, 0.3543, 0.9214], ["O", 0.4273, 0.6871, 0.7755], ["Si", 0.1815, 0.321, 0.6512], ["O", 0.2669, 0.2341, 0.6594], ["Al", 0.8912, 0.0436, 0.6364], ["Si", 0.2252, 0.6793, 0.9409], ["O", 0.3116, 0.3879, 0.9246], ["O", 0.3248, 0.6572, 0.9648], ["O", 0.1349, 0.3167, 0.9683], ["Al", 0.3915, 0.9816, 0.7612], ["O", 0.1629, 0.8159, 0.6122], ["Si", 0.5861, 0.2509, 0.9066], ["O", 0.4495, 0.8567, 0.6773], ["Si", 0.1733, 0.2686, 0.7934], ["O", 0.7147, 0.089, 0.8209], ["Si", 0.7223, 0.8558, 0.9045], ["Si", 0.009, 0.5907, 0.7432], ["O", 0.2961, 0.793, 0.916], ["Al", 0.6371, 0.0759, 0.9362], ["Si", 0.4164, 0.3545, 0.9426], ["Si", 0.7139, 0.4168, 0.7751], ["O", 0.3406, 0.9998, 0.8691], ["O", 0.8038, 0.5724, 0.681], ["Al", 0.8571, 0.2238, 0.674], ["O", 0.8428, 0.1647, 0.9653], ["Al", 0.7078, 0.3139, 0.6463], ["O", 0.3762, 0.6352, 0.7191], ["Si", 0.4768, 0.8132, 0.7071], ["O", 0.1645, 0.774, 0.9619], ["Si", 0.6793, 0.9569, 0.7981], ["Si", 0.1533, 0.6705, 0.6259], ["Si", 0.3241, 0.6751, 0.75], ["Si", 0.4024, 0.2824, 0.7547], ["Si", 0.9388, 0.0289, 0.7602], ["O", 0.1565, 0.5993, 0.7574], ["O", 0.8056, 0.6614, 0.6124], ["O", 0.0067, 0.2165, 0.6571], ["O", 0.3935, 0.8479, 0.7364], ["O", 0.8293, 0.1351, 0.6142], ["O", 0.7792, 0.9949, 0.771], ["O", 0.9991, 0.7457, 0.8105], ["O", 0.1757, 0.3497, 0.8766], ["O", 0.64, 0.6505, 0.6565], ["O", 0.5352, 0.0068, 0.9662], ["Al", 0.3103, 0.9528, 0.9046], ["O", 0.8768, 0.3905, 0.6642], ["O", 0.6464, 0.6903, 0.92], ["O", 0.9737, 0.4916, 0.9641], ["O", 0.2394, 0.9057, 0.7821], ["O", 0.7514, 0.5081, 0.8047], ["O", 0.6725, 0.8221, 0.8727], ["O", 0.4868, 0.0848, 0.9176], ["O", 0.5724, 0.4117, 0.7617], ["O", 0.8192, 0.9631, 0.6704], ["O", 0.4771, 0.5719, 0.8338], ["O", 0.8928, 0.9143, 0.9114], ["Si", 0.1688, 0.3818, 0.9102], ["O", 0.4964, 0.9836, 0.6152], ["Si", 0.1745, 0.2189, 0.8572], ["O", 0.7781, 0.6548, 0.8518], ["Si", 0.9971, 0.1793, 0.9531], ["O", 0.9179, 0.9823, 0.7272], ["O", 0.8371, 0.5409, 0.9084], ["O", 0.5792, 0.2619, 0.8732], ["O", 0.3689, 0.1932, 0.6136], ["O", 0.4158, 0.1405, 0.7472], ["Si", 0.6396, 0.5239, 0.6754], ["Al", 0.9652, 0.5684, 0.6776], ["Al", 0.4985, 0.9969, 0.6517], ["O", 0.2984, 0.6665, 0.6142], ["O", 0.0266, 0.5719, 0.7112], ["O", 0.9272, 0.5519, 0.8527], ["O", 0.1168, 0.205, 0.8253], ["O", 0.0146, 0.5259, 0.6121], ["O", 0.3964, 0.0768, 0.6609], ["O", 0.0117, 0.7375, 0.7529], ["Si", 0.8691, 0.614, 0.8268], ["O", 0.5301, 0.9816, 0.7865], ["O", 0.225, 0.4369, 0.7959], ["Si", 0.8068, 0.9905, 0.7038], ["O", 0.1589, 0.5219, 0.9216], ["Si", 0.3924, 0.2092, 0.6471], ["Si", 0.6638, 0.6728, 0.9526], ["Si", 0.6623, 0.6659, 0.6233], ["O", 0.0676, 0.0637, 0.8716], ["O", 0.5171, 0.5251, 0.6112], ["O", 0.9973, 0.0353, 0.965], ["O", 0.7993, 0.6573, 0.9647]]}, "definitions": "The barrier for holes is the channel's valence edge less the insulator's, and that for electrons is the insulator's conduction edge less the channel's. By our own rule, the glass's valence edge passes over one filled level for every 20 anions, which in oxides usually puts it 0.2 to 0.7 eV under the highest, and with nitrogen can put it further. Its conduction edge passes over up to as many empty levels that are spread over fewer than ten atoms.", "run_times": ["r²SCAN and HSE06 on the channel's crystal (8 atoms): 8 s on 16 vCPUs (Intel Xeon).", "melt, quench and vibrations of the glass with PET-MAD, 6 runs (114 atoms): 998 to 3,211 s each on 4 vCPUs (AMD EPYC, Intel Xeon).", "r²SCAN relaxation of the glass in the DFT code, 6 runs (114 atoms): 89 to 119 s each on 16 vCPUs (AMD EPYC).", "levels of the glass in the DFT code, once with HSE06 and twice with dielectric-dependent PBE0, 6 runs (114 atoms): 182 to 553 s each on 16 vCPUs (AMD EPYC).", "melt and quench of the insulator on the channel with PET-MAD, 10 runs (294 atoms): 1,124 to 1,945 s each on 16 vCPUs (AMD EPYC).", "r²SCAN relaxation of the stack in the DFT code, 10 runs (390 atoms): 142 to 563 s each on 16 vCPUs (AMD EPYC, Intel Xeon)."]}